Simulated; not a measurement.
{"formula": "K2ZrSi3O9", "space_group": "P6_3/m", "property": "Seebeck coefficient against doping and temperature", "of": {"carriers": "electrons"}, "method": {"name": "Boltzmann equation at a constant relaxation time, on r²SCAN's bands with spin–orbit coupling", "program": "The DFT code and BoltzTraP2 26.3.1", "known_error": "In our only tests with gaps over 1 eV in r²SCAN, on three oxides and TiCoSb, whose gaps reach 2.2 eV, it fell short of all 14 measured coefficients, typically by a third. Our checks add no k-points between the lines that a note describes, so a value can occasionally be off by several times what they show, above all where many bands cross near an edge, as in a supercell."}, "notes": ["Each mass is that of one parabolic band with as many electrons and the same conductivity or Seebeck coefficient.", "The values without an axis are for grains of all orientations side by side.", "While one sign of carrier conducts, the coefficient depends on how the relaxation time changes with energy, and not on its length. The second set of values has scattering in proportion to the density of states, which in doped crystals missed measurements by more, nearly always falling short, and sometimes had the wrong sign.", "Doping only moves the Fermi level in the static crystal's bands, which is crude at 10²¹ per cm³. Phonon drag and polarons are left out, and whether the crystal can be so doped or so heated isn't calculated.", "The remaining notes are on the crystal's structure and ground state.", "The gap in r²SCAN is typically 20 to 30% too narrow, by our tests."], "values": {"net_doping_per_cm3": [1e+18, 1e+19, 1e+20, 1e+21], "seebeck_coefficient_microvolt_per_K": {"300 K": [-413, -221, -96, -93], "600 K": [-610, -415, -247, -152], "900 K": [-740, -542, -352, -193]}, "seebeck_coefficient_with_scattering_by_density_of_states_microvolt_per_K": {"300 K": [-369, -176, -17, 116], "600 K": [-503, -307, -122, 36], "900 K": [-604, -405, -210, -31]}, "seebeck_coefficient_by_axis_microvolt_per_K": {"a": {"300 K": [-410, -216, -70, -7], "600 K": [-558, -362, -183, -63], "900 K": [-670, -472, -280, -124]}, "c": {"300 K": [-418, -230, -144, -139], "600 K": [-679, -485, -318, -194], "900 K": [-791, -593, -400, -222]}}, "conductivity_over_relaxation_time_1e18_per_ohm_m_s": {"300 K": [0.052, 0.51, 3.4, 11], "600 K": [0.021, 0.2, 1.7, 8.9], "900 K": [0.0098, 0.097, 0.92, 6.9]}, "conductivity_over_relaxation_time_by_axis_1e18_per_ohm_m_s": {"a": {"300 K": [0.053, 0.52, 3.3, 5.7], "600 K": [0.018, 0.17, 1.3, 4.3], "900 K": [0.0062, 0.061, 0.56, 3.1]}, "c": {"300 K": [0.049, 0.47, 3.6, 22], "600 K": [0.026, 0.26, 2.4, 18], "900 K": [0.017, 0.17, 1.7, 14]}}, "fermi_level_above_the_conduction_band_bottom_eV": {"300 K": [-0.06, 0.01, 0.11, 0.2], "600 K": [-0.22, -0.1, 0.02, 0.16], "900 K": [-0.45, -0.27, -0.09, 0.1]}, "conductivity_mass_in_electron_masses": {"300 K": [0.55, 0.56, 0.82, 2.6], "600 K": [1.4, 1.4, 1.7, 3.2], "900 K": [2.9, 2.9, 3.0, 4.1]}, "seebeck_mass_in_electron_masses": {"300 K": [0.53, 0.53, 0.74, 3.3], "600 K": [1.2, 1.3, 1.5, 3.1], "900 K": [2.2, 2.3, 2.4, 3.0]}, "highest_power_factor_over_relaxation_time_1e10_W_per_m_K2_s": {"300 K": 9.5, "600 K": 21, "900 K": 26}, "doping_at_that_power_factor_per_cm3": {"300 K": 1e+21, "600 K": 1e+21, "900 K": 1e+21}, "seebeck_coefficient_at_that_power_factor_microvolt_per_K": {"300 K": -93, "600 K": -152, "900 K": -193}, "with_a_coefficient_of_at_least_100_microvolt_per_K": {"highest_power_factor_over_relaxation_time_1e10_W_per_m_K2_s": {"300 K": 3.0}, "doping_at_that_power_factor_per_cm3": {"300 K": 8e+19}, "seebeck_coefficient_at_that_power_factor_microvolt_per_K": {"300 K": -101}}, "gap_of_these_bands_eV": 5.63}, "structure": {"cell": {"a": 6.927, "c": 10.242}, "sites": [["K", "4f", "1/3", "2/3", 0.0547], ["Zr", "2b", 0, 0, 0], ["Si", "6h", 0.3859, 0.1241, 0.25], ["O", "6h", 0.4841, 0.3949, 0.25], ["O", "12i", 0.0161, 0.7611, 0.6167]], "relaxed_in": "r²SCAN", "starting_structure": "a measured one from the Crystallography Open Database"}, "ground_state": {"method": "r²SCAN", "program": "dft", "energy_above_hull_meV_per_atom": 0, "magnetic_order": "none"}, "notes_on_the_results": {"notes": ["The bands have a gap of 5.63 eV, against a gap of 5.63 eV without spin–orbit coupling.", "Within 0.3 eV of their bottom, the conduction bands have minima at Γ (one valley), at M (3 valleys, 0.18 eV higher), at Γ (one valley, 0.24 eV higher) and at K (2 valleys, 0.28 eV higher). Valleys with a barrier of under 15 meV between them count as one. Where two bands cross, the interpolation can make the crossing look like a valley.", "The sums count the calculated bands' states within 1.2 eV of the band edges, with BoltzTraP2's limit on the Fermi function's argument (fd._FD_XMAX) set to 60. For the second set, our script finds the mean squared velocity at each energy in bins of 0.005 meV, on up to eight randomly shifted k-meshes.", "BoltzTraP2 interpolated the bands from 81 k-points that symmetry leaves distinct, and misses further points near the edges by about 5 meV. The crystal's lattice planes lie up to 10.2 Å apart, so each k-point near a band edge was put on a line of 16 across the zone, at right angles to those planes. As a check, the sums were repeated with lines of half as many, and with a Fourier series that is smoother from one line to the next, each time with other random shifts. That changes the given tables of Seebeck coefficients and conductivities by 3% or less, with a coefficient's size taken as at least 86 μV/K and at most 500.", "The highest power factor is sought among the dopings of 10¹⁷ to 10²¹ per cm³ that give the coefficient the carriers' own sign, and leave the Fermi level within 0.5 eV of the gap. At 300, 600 and 900 K it is still rising at one of those limits. At 300 K its coefficient is under 100 μV/K in size, so the carriers' own conduction of heat would leave a poor thermoelectric."]}, "run_times": {"this_property": ["r²SCAN+SOC single point with band energies, 2 runs (30 atoms, 48 k-points): 37 s (bands at 24 k-points) and 1.9 min (bands at 39 k-points) on 16 vCPUs (Intel Xeon).", "r²SCAN+SOC single point with band energies (30 atoms, 48 k-points, bands at 56 k-points): 2.3 min on 16 vCPUs (Intel Xeon).", "BoltzTraP2, band interpolation and Boltzmann transport, 3 runs (30 atoms, 25 bands): from 24 s (45 irreducible k-points) to 33 s (81 irreducible k-points) on 4 vCPUs (AMD EPYC), summing to 85 s.", "BoltzTraP2, band interpolation and search for valleys (30 atoms, 25 bands, 31 irreducible k-points): 2 s on 4 vCPUs (AMD EPYC).", "Together these used 83 vCPU-minutes."]}}